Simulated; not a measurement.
{"formula": "CsDyCdSe3", "space_group": "Cmcm", "property": "the band gap in LAK, TASK, mTASK or HLE17, semilocal stand-ins for a hybrid", "method": {"name": "a meta-GGA made for gaps, starting from the crystal as relaxed in r²SCAN+rVV10", "program": "VASP 6.6.1", "settings": {"functional": "mTASK"}, "run_in": "mTASK", "in_general": "Each meta-GGA is self-consistent on the ground state's structure and magnetic order, without spin–orbit coupling. In our tests against measured gaps, mean errors for s–p semiconductors and wide-gap insulators were: TASK +0.1 and −0.5 eV, mTASK +0.4 and +0.5, LAK −0.2 and −2.4, HLE17 −0.3 and −1.7, and r²SCAN −0.6 and −2.5. All were low for oxides with empty d shells, and TASK averaged −0.7 in oxides and fluorides. VASP gives the levels, and our own scripts find the band edges. Any check in GPAW calls Libxc through a wrapper of our own for LAK and HLE17, and makes some of its PAW files afresh.", "caveats": ["Our PAW files hold the 4f electrons of Dy in the core, as those of a trivalent ion, so its 4f moments and levels are left out unless a method treats that shell by name."]}, "values": {"band_gap_in_mTASK_in_eV": 3.96, "excess_of_the_least_direct_gap_over_the_band_gap_in_mTASK_in_eV": 0}, "structure": {"cell": {"a": 4.239, "b": 15.825, "c": 11.058}, "sites": [["Cs", "4c", 0, 0.257, 0.25], ["Dy", "4a", 0, 0, 0], ["Cd", "4c", 0, 0.543, 0.25], ["Se", "4c", 0, 0.9407, 0.25], ["Se", "8f", 0, 0.3792, 0.5439]], "relaxed_in": "r²SCAN+rVV10", "starting_structure": "a measured one from the Crystallography Open Database"}, "notes_on_the_results": {"notes": ["Band gap in mTASK, by VASP, on the structure that r²SCAN+rVV10 gave: 3.96 eV, direct, at Γ.", "Band gap in r²SCAN+rVV10 itself, by our DFT code in the ground state: 2.63 eV, indirect, from Γ to the zone-boundary point k = (0, 1, 0). Here k is in the reciprocal axes of the conventional cell."]}, "run_times": {"this_calculation": ["VASP, mTASK ground state and band-edge search (12 atoms, 24 k-points): 2.9 min on 16 vCPUs (AMD EPYC)."]}}